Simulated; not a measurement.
{"series": "on hydroxylated α-Al₂O₃(0001), with 5.1 terminal OH and 5.1 bridging OH per nm²: MCl₄ binds at O–H and loses Cl as HCl", "what_changes": "the central atom M", "about": "These values are gathered from the members' own records, and the series may have further members that aren't given here. A pair of members is compared in the methods that have both. The methods disagree on it if two put it in opposite orders, each by more than any stated margin, and it's otherwise too close to tell if one is within that margin. Signs are counted likewise. A percentage is null where the mean size is within the margin. Agreement between methods doesn't show that they're right.", "quantities": [{"quantity": "the barrier from the lowest earlier minimum on the surface to the saddle, in eV", "methods_and_checks": ["Plane-wave PAW DFT on slabs in VASP 6.6.1, with no zero-point terms. A learned potential proposed the structures, r²SCAN+rVV10 converged them, and any other method is a single point on those. This sort of step missed our check against measurements. Against 4 measured apparent activation energies, of silanes with silica's OH and of water with Al–CH₃, with zero-point terms added, r²SCAN+rVV10 was off by 0.27 eV on average (31% of their mean size), and too low in 2. On the same structures the error was 0.26 eV (30%) in HSE06-D3(BJ), 0.28 eV (33%) in rev-vdW-DF2, 0.48 eV (56%) in RPBE. Of 5 differences over 0.3 eV between those cases, r²SCAN+rVV10 had the right sign in 3, and was off by 0.45 eV (55%) on average. One reference was measured in supercritical CO₂, and one is our slope through two measured rates. No barrier of a metal precursor, or on a nitride, was checked. As a rough test of energies, one molecule's ligand exchanges in r²SCAN+rVV10 released this share of a whole cycle's measured heat, which includes the film's condensation: 72% for Al₂O₃. These checks, and any counts of repeated searches, are from calculations in our DFT code, another code. On our DFT code's structures for 81 cases, VASP's barriers and energies differed from that code's by a mean 0.016 eV in r²SCAN+rVV10 (1.4% of their mean size), by 0.009 eV or less in HSE06-D3(BJ) and RPBE (under 1%), and by 0.031 eV in rev-vdW-DF2 (3%). In the 38 quickest of 64 cases that were repeated whole, r²SCAN+rVV10's values differed by a median 0.013 eV (1%). But three of those searches ended with another path or site, and had values up to fourfold, or 1.5 eV, apart. RPBE has no dispersion term, so can put a state that dispersion binds, as it does a large adsorbed molecule, far too high. The methods' agreement is therefore also counted without it."], "members": [{"member": "Hf", "note": "Its own record lists a doubt. Its largest rise ends at a product far above its lowest.", "r²SCAN+rVV10": 1.48, "HSE06-D3(BJ)": 1.54, "rev-vdW-DF2": 1.45, "RPBE": 2.34}, {"member": "Si", "note": "Its own record lists a doubt.", "r²SCAN+rVV10": 0.23, "HSE06-D3(BJ)": 0.24, "rev-vdW-DF2": 0.28, "RPBE": 0.43}, {"member": "Ti", "note": "Its own record lists a doubt.", "r²SCAN+rVV10": 0.7, "HSE06-D3(BJ)": 0.7, "rev-vdW-DF2": 0.67, "RPBE": 0.57}, {"member": "Zr", "note": "Its own record lists a doubt. Its largest rise ends at a product far above its lowest.", "r²SCAN+rVV10": 1.1, "HSE06-D3(BJ)": 1.08, "rev-vdW-DF2": 1.1, "RPBE": 1.47}], "agreement": {"margin": 0.03, "all methods but RPBE": {"on_each_member's_sign": {"agree": 4, "disagree": 0}, "on_each_pair's_order": {"agree": 6, "disagree": 0}}, "all methods": {"on_each_member's_sign": {"agree": 4, "disagree": 0}, "on_each_pair's_order": {"agree": 6, "disagree": 0}}, "HSE06-D3(BJ) against r²SCAN+rVV10": {"on_each_member's_sign": {"agree": 4, "disagree": 0}, "on_each_pair's_order": {"agree": 6, "disagree": 0}, "mean_difference": 0.0125, "mean_absolute_difference_as_percent_of_the_mean_size": 2.6, "mean_absolute_difference_in_changes_between_members_as_percent_of_their_mean_size": 6.0}, "rev-vdW-DF2 against r²SCAN+rVV10": {"on_each_member's_sign": {"agree": 4, "disagree": 0}, "on_each_pair's_order": {"agree": 6, "disagree": 0}, "mean_difference": -0.0025, "mean_absolute_difference_as_percent_of_the_mean_size": 3.1, "mean_absolute_difference_in_changes_between_members_as_percent_of_their_mean_size": 6.5}, "RPBE against r²SCAN+rVV10": {"on_each_member's_sign": {"agree": 4, "disagree": 0}, "on_each_pair's_order": {"agree": 6, "disagree": 0}, "mean_difference": 0.325, "mean_absolute_difference_as_percent_of_the_mean_size": 44.4, "mean_absolute_difference_in_changes_between_members_as_percent_of_their_mean_size": 75.7}}}, {"quantity": "the largest rise on the whole way from the reactants to the products, any desorption included, in eV", "methods_and_checks": ["Plane-wave PAW DFT on slabs in VASP 6.6.1, with no zero-point terms. A learned potential proposed the structures, r²SCAN+rVV10 converged them, and any other method is a single point on those. This sort of step missed our check against measurements. Against 4 measured apparent activation energies, of silanes with silica's OH and of water with Al–CH₃, with zero-point terms added, r²SCAN+rVV10 was off by 0.27 eV on average (31% of their mean size), and too low in 2. On the same structures the error was 0.26 eV (30%) in HSE06-D3(BJ), 0.28 eV (33%) in rev-vdW-DF2, 0.48 eV (56%) in RPBE. Of 5 differences over 0.3 eV between those cases, r²SCAN+rVV10 had the right sign in 3, and was off by 0.45 eV (55%) on average. One reference was measured in supercritical CO₂, and one is our slope through two measured rates. No barrier of a metal precursor, or on a nitride, was checked. As a rough test of energies, one molecule's ligand exchanges in r²SCAN+rVV10 released this share of a whole cycle's measured heat, which includes the film's condensation: 72% for Al₂O₃. These checks, and any counts of repeated searches, are from calculations in our DFT code, another code. On our DFT code's structures for 81 cases, VASP's barriers and energies differed from that code's by a mean 0.016 eV in r²SCAN+rVV10 (1.4% of their mean size), by 0.009 eV or less in HSE06-D3(BJ) and RPBE (under 1%), and by 0.031 eV in rev-vdW-DF2 (3%). In the 38 quickest of 64 cases that were repeated whole, r²SCAN+rVV10's values differed by a median 0.013 eV (1%). But three of those searches ended with another path or site, and had values up to fourfold, or 1.5 eV, apart. RPBE has no dispersion term, so can put a state that dispersion binds, as it does a large adsorbed molecule, far too high. The methods' agreement is therefore also counted without it."], "members": [{"member": "Hf", "note": "Its own record lists a doubt. Its largest rise ends at a product far above its lowest.", "r²SCAN+rVV10": 1.55, "HSE06-D3(BJ)": 1.54, "rev-vdW-DF2": 1.45, "RPBE": 2.34}, {"member": "Si", "note": "Its own record lists a doubt.", "r²SCAN+rVV10": 0.23, "HSE06-D3(BJ)": 0.24, "rev-vdW-DF2": 0.28, "RPBE": 1.42}, {"member": "Ti", "note": "Its own record lists a doubt.", "r²SCAN+rVV10": 0.7, "HSE06-D3(BJ)": 0.7, "rev-vdW-DF2": 0.67, "RPBE": 0.8}, {"member": "Zr", "note": "Its own record lists a doubt. Its largest rise ends at a product far above its lowest.", "r²SCAN+rVV10": 1.3, "HSE06-D3(BJ)": 1.24, "rev-vdW-DF2": 1.19, "RPBE": 1.54}], "agreement": {"margin": 0.03, "all methods but RPBE": {"on_each_member's_sign": {"agree": 4, "disagree": 0}, "on_each_pair's_order": {"agree": 6, "disagree": 0}}, "all methods": {"on_each_member's_sign": {"agree": 4, "disagree": 0}, "on_each_pair's_order": {"agree": 5, "disagree": 1}}, "HSE06-D3(BJ) against r²SCAN+rVV10": {"on_each_member's_sign": {"agree": 4, "disagree": 0}, "on_each_pair's_order": {"agree": 6, "disagree": 0}, "mean_difference": -0.015, "mean_absolute_difference_as_percent_of_the_mean_size": 2.1, "mean_absolute_difference_in_changes_between_members_as_percent_of_their_mean_size": 4.8}, "rev-vdW-DF2 against r²SCAN+rVV10": {"on_each_member's_sign": {"agree": 4, "disagree": 0}, "on_each_pair's_order": {"agree": 6, "disagree": 0}, "mean_difference": -0.0475, "mean_absolute_difference_as_percent_of_the_mean_size": 7.7, "mean_absolute_difference_in_changes_between_members_as_percent_of_their_mean_size": 12.1}, "RPBE against r²SCAN+rVV10": {"on_each_member's_sign": {"agree": 4, "disagree": 0}, "on_each_pair's_order": {"agree": 5, "disagree": 1}, "mean_difference": 0.58, "mean_absolute_difference_as_percent_of_the_mean_size": 61.4, "mean_absolute_difference_in_changes_between_members_as_percent_of_their_mean_size": 83.8}}}, {"quantity": "the saddle's energy from the gas, in eV", "methods_and_checks": ["Plane-wave PAW DFT on slabs in VASP 6.6.1, with no zero-point terms. A learned potential proposed the structures, r²SCAN+rVV10 converged them, and any other method is a single point on those. This sort of step missed our check against measurements. Against 4 measured apparent activation energies, of silanes with silica's OH and of water with Al–CH₃, with zero-point terms added, r²SCAN+rVV10 was off by 0.27 eV on average (31% of their mean size), and too low in 2. On the same structures the error was 0.26 eV (30%) in HSE06-D3(BJ), 0.28 eV (33%) in rev-vdW-DF2, 0.48 eV (56%) in RPBE. Of 5 differences over 0.3 eV between those cases, r²SCAN+rVV10 had the right sign in 3, and was off by 0.45 eV (55%) on average. One reference was measured in supercritical CO₂, and one is our slope through two measured rates. No barrier of a metal precursor, or on a nitride, was checked. As a rough test of energies, one molecule's ligand exchanges in r²SCAN+rVV10 released this share of a whole cycle's measured heat, which includes the film's condensation: 72% for Al₂O₃. These checks, and any counts of repeated searches, are from calculations in our DFT code, another code. On our DFT code's structures for 81 cases, VASP's barriers and energies differed from that code's by a mean 0.016 eV in r²SCAN+rVV10 (1.4% of their mean size), by 0.009 eV or less in HSE06-D3(BJ) and RPBE (under 1%), and by 0.031 eV in rev-vdW-DF2 (3%). In the 38 quickest of 64 cases that were repeated whole, r²SCAN+rVV10's values differed by a median 0.013 eV (1%). But three of those searches ended with another path or site, and had values up to fourfold, or 1.5 eV, apart. RPBE has no dispersion term, so can put a state that dispersion binds, as it does a large adsorbed molecule, far too high. The methods' agreement is therefore also counted without it."], "members": [{"member": "Hf", "note": "Its own record lists a doubt. Its largest rise ends at a product far above its lowest.", "r²SCAN+rVV10": -0.62, "HSE06-D3(BJ)": -0.59, "rev-vdW-DF2": -0.38, "RPBE": 2.09}, {"member": "Si", "note": "Its own record lists a doubt.", "r²SCAN+rVV10": -0.18, "HSE06-D3(BJ)": -0.24, "rev-vdW-DF2": -0.03, "RPBE": 1.42}, {"member": "Ti", "note": "Its own record lists a doubt.", "r²SCAN+rVV10": -0.4, "HSE06-D3(BJ)": -0.51, "rev-vdW-DF2": -0.27, "RPBE": 0.8}, {"member": "Zr", "note": "Its own record lists a doubt. Its largest rise ends at a product far above its lowest.", "r²SCAN+rVV10": -0.83, "HSE06-D3(BJ)": -0.89, "rev-vdW-DF2": -0.57, "RPBE": 1.54}], "agreement": {"margin": 0.03, "all methods but RPBE": {"on_each_member's_sign": {"agree": 3, "disagree": 0, "too_close_to_tell": 1}, "on_each_pair's_order": {"agree": 6, "disagree": 0}}, "all methods": {"on_each_member's_sign": {"agree": 0, "disagree": 4}, "on_each_pair's_order": {"agree": 2, "disagree": 4}}, "HSE06-D3(BJ) against r²SCAN+rVV10": {"on_each_member's_sign": {"agree": 4, "disagree": 0}, "on_each_pair's_order": {"agree": 6, "disagree": 0}, "mean_difference": -0.05, "mean_absolute_difference_as_percent_of_the_mean_size": 12.8, "mean_absolute_difference_in_changes_between_members_as_percent_of_their_mean_size": 19.4}, "rev-vdW-DF2 against r²SCAN+rVV10": {"on_each_member's_sign": {"agree": 3, "disagree": 0, "too_close_to_tell": 1}, "on_each_pair's_order": {"agree": 6, "disagree": 0}, "mean_difference": 0.195, "mean_absolute_difference_as_percent_of_the_mean_size": 38.4, "mean_absolute_difference_in_changes_between_members_as_percent_of_their_mean_size": 22.1}, "RPBE against r²SCAN+rVV10": {"on_each_member's_sign": {"agree": 0, "disagree": 4}, "on_each_pair's_order": {"agree": 2, "disagree": 4}, "mean_difference": 1.97, "mean_absolute_difference_as_percent_of_the_mean_size": 388.2, "mean_absolute_difference_in_changes_between_members_as_percent_of_their_mean_size": 244.2}}}, {"quantity": "the adsorption energy, in eV", "methods_and_checks": ["Plane-wave PAW DFT on slabs in VASP 6.6.1, with no zero-point terms. A learned potential proposed the structures, r²SCAN+rVV10 converged them, and any other method is a single point on those. This sort of step missed our check against measurements. Against 4 measured apparent activation energies, of silanes with silica's OH and of water with Al–CH₃, with zero-point terms added, r²SCAN+rVV10 was off by 0.27 eV on average (31% of their mean size), and too low in 2. On the same structures the error was 0.26 eV (30%) in HSE06-D3(BJ), 0.28 eV (33%) in rev-vdW-DF2, 0.48 eV (56%) in RPBE. Of 5 differences over 0.3 eV between those cases, r²SCAN+rVV10 had the right sign in 3, and was off by 0.45 eV (55%) on average. One reference was measured in supercritical CO₂, and one is our slope through two measured rates. No barrier of a metal precursor, or on a nitride, was checked. As a rough test of energies, one molecule's ligand exchanges in r²SCAN+rVV10 released this share of a whole cycle's measured heat, which includes the film's condensation: 72% for Al₂O₃. These checks, and any counts of repeated searches, are from calculations in our DFT code, another code. On our DFT code's structures for 81 cases, VASP's barriers and energies differed from that code's by a mean 0.016 eV in r²SCAN+rVV10 (1.4% of their mean size), by 0.009 eV or less in HSE06-D3(BJ) and RPBE (under 1%), and by 0.031 eV in rev-vdW-DF2 (3%). In the 38 quickest of 64 cases that were repeated whole, r²SCAN+rVV10's values differed by a median 0.013 eV (1%). But three of those searches ended with another path or site, and had values up to fourfold, or 1.5 eV, apart. RPBE has no dispersion term, so can put a state that dispersion binds, as it does a large adsorbed molecule, far too high. The methods' agreement is therefore also counted without it."], "members": [{"member": "Hf", "note": "Its own record lists a doubt. In its adsorbed state a bond of the surface's own has already changed. Its largest rise ends at a product far above its lowest.", "r²SCAN+rVV10": -2.11, "HSE06-D3(BJ)": -2.13, "rev-vdW-DF2": -1.83, "RPBE": -0.25}, {"member": "Si", "note": "Its own record lists a doubt.", "r²SCAN+rVV10": -0.4, "HSE06-D3(BJ)": -0.48, "rev-vdW-DF2": -0.31, "RPBE": 0.99}, {"member": "Ti", "note": "Its own record lists a doubt.", "r²SCAN+rVV10": -1.1, "HSE06-D3(BJ)": -1.21, "rev-vdW-DF2": -0.94, "RPBE": 0.23}, {"member": "Zr", "note": "Its own record lists a doubt. In its adsorbed state a bond of the surface's own has already changed. Its largest rise ends at a product far above its lowest.", "r²SCAN+rVV10": -1.93, "HSE06-D3(BJ)": -1.97, "rev-vdW-DF2": -1.67, "RPBE": 0.07}], "agreement": {"margin": 0.03, "all methods but RPBE": {"on_each_member's_sign": {"agree": 4, "disagree": 0}, "on_each_pair's_order": {"agree": 6, "disagree": 0}}, "all methods": {"on_each_member's_sign": {"agree": 1, "disagree": 3}, "on_each_pair's_order": {"agree": 6, "disagree": 0}}, "HSE06-D3(BJ) against r²SCAN+rVV10": {"on_each_member's_sign": {"agree": 4, "disagree": 0}, "on_each_pair's_order": {"agree": 6, "disagree": 0}, "mean_difference": -0.0625, "mean_absolute_difference_as_percent_of_the_mean_size": 4.5, "mean_absolute_difference_in_changes_between_members_as_percent_of_their_mean_size": 5.2}, "rev-vdW-DF2 against r²SCAN+rVV10": {"on_each_member's_sign": {"agree": 4, "disagree": 0}, "on_each_pair's_order": {"agree": 6, "disagree": 0}, "mean_difference": 0.198, "mean_absolute_difference_as_percent_of_the_mean_size": 14.3, "mean_absolute_difference_in_changes_between_members_as_percent_of_their_mean_size": 11.2}, "RPBE against r²SCAN+rVV10": {"on_each_member's_sign": {"agree": 1, "disagree": 3}, "on_each_pair's_order": {"agree": 6, "disagree": 0}, "mean_difference": 1.65, "mean_absolute_difference_as_percent_of_the_mean_size": 118.8, "mean_absolute_difference_in_changes_between_members_as_percent_of_their_mean_size": 41.6}}}, {"quantity": "the reaction energy, in eV", "methods_and_checks": ["Plane-wave PAW DFT on slabs in VASP 6.6.1, with no zero-point terms. A learned potential proposed the structures, r²SCAN+rVV10 converged them, and any other method is a single point on those. This sort of step missed our check against measurements. Against 4 measured apparent activation energies, of silanes with silica's OH and of water with Al–CH₃, with zero-point terms added, r²SCAN+rVV10 was off by 0.27 eV on average (31% of their mean size), and too low in 2. On the same structures the error was 0.26 eV (30%) in HSE06-D3(BJ), 0.28 eV (33%) in rev-vdW-DF2, 0.48 eV (56%) in RPBE. Of 5 differences over 0.3 eV between those cases, r²SCAN+rVV10 had the right sign in 3, and was off by 0.45 eV (55%) on average. One reference was measured in supercritical CO₂, and one is our slope through two measured rates. No barrier of a metal precursor, or on a nitride, was checked. As a rough test of energies, one molecule's ligand exchanges in r²SCAN+rVV10 released this share of a whole cycle's measured heat, which includes the film's condensation: 72% for Al₂O₃. These checks, and any counts of repeated searches, are from calculations in our DFT code, another code. On our DFT code's structures for 81 cases, VASP's barriers and energies differed from that code's by a mean 0.016 eV in r²SCAN+rVV10 (1.4% of their mean size), by 0.009 eV or less in HSE06-D3(BJ) and RPBE (under 1%), and by 0.031 eV in rev-vdW-DF2 (3%). In the 38 quickest of 64 cases that were repeated whole, r²SCAN+rVV10's values differed by a median 0.013 eV (1%). But three of those searches ended with another path or site, and had values up to fourfold, or 1.5 eV, apart. RPBE has no dispersion term, so can put a state that dispersion binds, as it does a large adsorbed molecule, far too high. The methods' agreement is therefore also counted without it."], "members": [{"member": "Hf", "note": "Its own record lists a doubt. Its largest rise ends at a product far above its lowest.", "r²SCAN+rVV10": -1.48, "HSE06-D3(BJ)": -1.52, "rev-vdW-DF2": -1.24, "RPBE": 0.72}, {"member": "Si", "note": "Its own record lists a doubt.", "r²SCAN+rVV10": -0.85, "HSE06-D3(BJ)": -0.94, "rev-vdW-DF2": -0.73, "RPBE": -0.12}, {"member": "Ti", "note": "Its own record lists a doubt. In RPBE another of its products lies lower.", "r²SCAN+rVV10": -0.53, "HSE06-D3(BJ)": -0.73, "rev-vdW-DF2": -0.44, "RPBE": 0.14}, {"member": "Zr", "note": "Its own record lists a doubt. Its largest rise ends at a product far above its lowest.", "r²SCAN+rVV10": -1.4, "HSE06-D3(BJ)": -1.55, "rev-vdW-DF2": -1.21, "RPBE": 0.65}], "agreement": {"margin": 0.03, "all methods but RPBE": {"on_each_member's_sign": {"agree": 4, "disagree": 0}, "on_each_pair's_order": {"agree": 5, "disagree": 0, "too_close_to_tell": 1}}, "all methods": {"on_each_member's_sign": {"agree": 1, "disagree": 3}, "on_each_pair's_order": {"agree": 1, "disagree": 5}}, "HSE06-D3(BJ) against r²SCAN+rVV10": {"on_each_member's_sign": {"agree": 4, "disagree": 0}, "on_each_pair's_order": {"agree": 5, "disagree": 0, "too_close_to_tell": 1}, "mean_difference": -0.12, "mean_absolute_difference_as_percent_of_the_mean_size": 11.3, "mean_absolute_difference_in_changes_between_members_as_percent_of_their_mean_size": 15.9}, "rev-vdW-DF2 against r²SCAN+rVV10": {"on_each_member's_sign": {"agree": 4, "disagree": 0}, "on_each_pair's_order": {"agree": 5, "disagree": 0, "too_close_to_tell": 1}, "mean_difference": 0.16, "mean_absolute_difference_as_percent_of_the_mean_size": 15.0, "mean_absolute_difference_in_changes_between_members_as_percent_of_their_mean_size": 15.3}, "RPBE against r²SCAN+rVV10": {"on_each_member's_sign": {"agree": 1, "disagree": 3}, "on_each_pair's_order": {"agree": 1, "disagree": 5}, "mean_difference": 1.41, "mean_absolute_difference_as_percent_of_the_mean_size": 132.6, "mean_absolute_difference_in_changes_between_members_as_percent_of_their_mean_size": 173.8}}}]}